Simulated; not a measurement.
{"formula": "Cs2Ac2ZrSe6", "space_group": "C2/m", "property": "point defect", "of": {"defect": "Ac on Cs's site"}, "method": {"name": "HSE06 supercell at one k-point, with the atoms held where r²SCAN+rVV10 left them after a search in PBEsol, and corrected for its size", "program": "VASP 6.6.1, with our DFT code for the band gap and the permittivities, and pydefect 0.10.1 for the correction", "known_error": "This sort of defect wasn't checked systematically, but donors' levels deeper than 0.1 eV were 0.3 eV from measured ones on average, and anion vacancies' 0.5 eV."}, "notes": ["Charges from +2 to 0 were calculated, in a supercell of 55 atoms whose images lie 12.9 Å apart. There, at one mean-value k-point, away from Γ, VASP relaxed ten defect structures with PBEsol, and then, with r²SCAN+rVV10, the best at each charge that the defect held. A relaxation stops, often at its first step in the second functional, once it is predicted to gain under 4 meV more in the first or 8 meV in the second, and that gain is counted. One that runs out of steps may have up to 50 meV left. The size correction (after Kumagai and Oba) uses a static permittivity of 6.8 to 16.9 by axis.", "Only the nearest neighbours are listed, so longer bonds may be left out.", "The remaining notes are on the crystal's structure and ground state.", "The gap in r²SCAN+rVV10 is typically 20 to 30% too narrow, by our tests.", "With spin–orbit coupling a gap in r²SCAN+rVV10 is usually too narrow, so it needn't be nearer the real one than the gap without."], "caution": "Some of these results are doubtful; see the notes after them.", "structure": {"cell": {"a": 7.598, "b": 12.943, "c": 8.81, "beta": 107.26}, "sites": [["Cs", "4g", 0, 0.174, 0], ["Ac", "4h", 0, 0.334, 0.5], ["Zr", "2c", 0, 0, 0.5], ["Se", "4i", 0.2288, 0, 0.3124], ["Se", "8j", 0.2149, 0.149, 0.6884]], "relaxed_in": "r²SCAN+rVV10", "starting_structure": "a calculated one from the Alexandria database"}, "values": {"host_band_gap_eV": 2.68, "stable_charges": [2, 1, 0], "further_charges_may_be_stable": true, "transition_levels": [{"charges": "+2/+1", "above_valence_band_eV": 2.29, "below_conduction_band_eV": 0.39}, {"charges": "+1/0", "above_valence_band_eV": null, "below_conduction_band_eV": null}]}, "ground_state": {"method": "r²SCAN+rVV10", "program": "our DFT code", "energy_above_hull_meV_per_atom": 68, "magnetic_order": "none"}, "notes_on_the_results": {"notes": ["VASP then ran HSE06 on three of the defect's structures and on the perfect cell, with the atoms held. Those are the states that were stable in r²SCAN or might become so, and the hybrid hasn't tested any other charge. The valence-band top is the perfect cell's highest level, moved by r²SCAN's step from its k-point to the true top, and the gap of 2.7 eV is HSE06's by our DFT code. These values leave out spin–orbit coupling, which narrows the ground state's gap by 0.14 eV.", "As the Fermi level rises through the gap, the defect's charge goes from +2 to +1, then 0. (+2/+1) lies 2.29 eV above the valence-band top and 0.39 eV below the conduction-band bottom. (+1/0) isn't settled: at a charge of 0, a further electron may well be held like the one before it, but this method can't show by how much. It isn't known whether the defect can turn negative.", "Counting from the valence-band top, the study from r²SCAN+rVV10's energies, in the same gap, has (+2/+1) at 2.09 eV; (+1/0) not settled. That study's energy at a charge of +1 isn't plain r²SCAN's, whose self-interaction tends to spread a carrier. The trapped electron's energy is taken from its orbital, as calculated in the same structure without that carrier.", "At a charge of +2, it has 6 Se at 3.09 to 3.39 Å, where Cs had 6 Se at 3.58 to 3.73 Å and 2 Cs at 4.28 Å (of which 2 Cs are now 4.75 Å away), and lies 0.3 Å off the site, and 2 Se atoms have moved 0.8 Å towards the defect's site. At a charge of +1, with one unpaired electron and 86% of the atoms' spin on one Zr, it has 6 Se at 3.07 to 3.58 Å, where Cs had 6 Se at 3.58 to 3.73 Å and 2 Cs at 4.28 Å (of which 2 Cs are now 4.70 to 4.83 Å away), and lies 0.3 Å off the site, and 2 Se atoms have moved 0.8 Å towards the defect's site.", "With self-interaction taken out, the study in r²SCAN traps an electron 0.59 eV from the conduction-band bottom, at a charge of +1. Methods can differ by half an eV or more on such a carrier, even on one structure.", "HSE06 often makes so wide a gap too narrow, by a few tenths of an eV or, in the widest, by over 2 eV, so levels may lie further from one edge or both than is given, and one just inside the true gap may be missed."]}, "run_times": {"this_property": ["Our DFT code, r²SCAN single point, 2 runs (11 atoms): 26 s (3×3×3 k-mesh) and 26 s (100 k-points) on 4 vCPUs.", "Our DFT code, r²SCAN single point with band energies (11 atoms, 3×3×3 k-mesh, bands at 77 k-points): 9 s on 16 vCPUs (AMD EPYC).", "Our DFT code, r²SCAN single point with band energies, 2 runs (11 atoms): 16 s (3×3×3 k-mesh, bands at 10 k-points) and 47 s (48 k-points, bands at 4 k-points) on 4 vCPUs.", "Our DFT code, HSE06 single point with band energies (11 atoms, 3×3×3 k-mesh, bands at 3 k-points): 99 s on 32 vCPUs (AMD EPYC).", "Our DFT code, r²SCAN DFPT Γ-point phonons, permittivity and Born charges with their ground state (11 atoms, 45 k-points, 144-point k-mesh for the field's response in a reduced basis): 19 min on 16 vCPUs (Intel Xeon).", "pydefect, finite-size charge corrections, 16 runs: 2 to 5 s each on 4 vCPUs (AMD EPYC), summing to 48 s.", "Its runs, timed or not, include those on the perfect crystal, and the semilocal search for the defect's structures."]}}